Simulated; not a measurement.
{"formula": "NiRh4Ir5", "space_group": "P4/mmm", "property": "Mössbauer parameters", "of": {"nucleus": "193Ir"}, "method": {"name": "r²SCAN", "program": "dft", "known_error": "These runs use's own PAW data, which differ from the ground state's."}, "notes": ["Spin–orbit coupling is left out, which can move the gradients at and beside Ir. In our tests it moved some heavy elements' by next to nothing, and Bi's in Bi₂Se₃ by over half."], "caution": "Some of these results are doubtful; see the notes after them.", "structure": {"cell": {"a": 2.695, "c": 18.773}, "sites": [["Ni", "1a", 0, 0, 0], ["Rh", "2g", 0, 0, 0.1936], ["Rh", "2g", 0, 0, 0.398], ["Ir", "1d", 0.5, 0.5, 0.5], ["Ir", "2h", 0.5, 0.5, 0.092], ["Ir", "2h", 0.5, 0.5, 0.2957]], "relaxed_in": "r²SCAN", "starting_structure": "a calculated one from the Alexandria database"}, "values": {"sites": {"Ir1": {"isomer_shift_mm_per_s": 0.47, "quadrupole_splitting_mm_per_s": 0.25, "Vzz_1e21_V_per_m2": 1.62, "asymmetry": 0, "Vzz_axis": "along c"}, "Ir2": {"isomer_shift_mm_per_s": 0.5, "quadrupole_splitting_mm_per_s": 0.73, "Vzz_1e21_V_per_m2": 4.72, "asymmetry": 0, "Vzz_axis": "along c"}, "Ir3": {"isomer_shift_mm_per_s": 0.46, "quadrupole_splitting_mm_per_s": 0.29, "Vzz_1e21_V_per_m2": 1.91, "asymmetry": 0, "Vzz_axis": "along c"}}, "mean_isomer_shift_mm_per_s": 0.48}, "ground_state": {"method": "r²SCAN", "program": "dft", "energy_above_hull_meV_per_atom": 26, "magnetic_order": "none"}, "notes_on_the_results": {"notes": ["The parameters are for atoms at rest. Velocities are for the γ ray of 73 keV. The splitting has the sign of eQVzz, for the ground level's tabulated quadrupole moment Q of +751 mb (Stone, IAEA, INDC(NDS)-0833, 2021). A site's number counts its element's sites in the structure's order.", "At Ir1, a coarser mesh of k-points changes the quadrupole splitting by 0.03 mm/s.", "At Ir3, a coarser mesh of k-points changes the quadrupole splitting by 0.03 mm/s.", "By Löwdin's projections in the DFT code, Ir1's d orbitals hold 7.84 electrons, and dxy + dx²−y² − (dxz + dyz)/2 − dz² is −0.04, with z along the axis of Vzz; Ir2's d orbitals hold 7.91 electrons, and dxy + dx²−y² − (dxz + dyz)/2 − dz² is −0.07, with z along the axis of Vzz; Ir3's d orbitals hold 7.85 electrons, and dxy + dx²−y² − (dxz + dyz)/2 − dz² is −0.02, with z along the axis of Vzz. These counts move charge from anions to cations, so they compare only between sites with like neighbours, and to about 0.03 electron. A positive imbalance makes Vzz more positive, but uneven p orbitals, which aren't counted, often outweigh it.", "The isomer shift is against Ir metal, from the density at the nucleus by a straight line that is fitted to the measured shifts of 7 sites. So few sites make the known error itself unsure, and five of them are complex ions, which we calculated in salts of our own choice."]}, "run_times": {"this_property": ["r²SCAN single point with electric field gradients (10 atoms, 2,700 k-points): 2.4 min on 4 vCPUs (Intel Xeon).", "r²SCAN single point with electric field gradients on a coarser k-mesh as a check (10 atoms, 1,352 k-points): 30 s on 4 vCPUs (Intel Xeon).", "r²SCAN single point (10 atoms, 676 k-points): 20 s on 4 vCPUs (AMD EPYC).", "Together these used 13 vCPU-minutes."]}}